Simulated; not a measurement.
{"film": "amorphous In–Ga–Zn oxide (In:Ga:Zn = 1:1:4)", "defect": "one H in an oxygen vacancy", "method": "Plane-wave PAW DFT in VASP 6.6.1, with the potentials In_d, Ga_d_GW, Zn, O and H, at 450 eV, in a periodic amorphous cell of about 72 metal atoms, made self-consistent at the one k-point (¼, ¼, ¼). Each run begins with a rough one in PBEsol, which in a charged cell gives a BRMIX warning, as it starts from neutral atoms. Every run is a single point at a structure that r²SCAN relaxed in our DFT code, in a cell that a learned potential had quenched. A defect's structure is a minimum from a search about one site. It needn't be the lowest there, nor its charge the stable one. The cell has one defect for about 100 O, and a uniform background cancels any charge. Its O are matched to the perfect film's by the least movement, which also names any vacant site, and a distance from the defect is from the nearest of that site and its H. r²SCAN and LAK are meta-GGAs, and HSE06 is a screened hybrid. A quadrupole coupling, as NMR sees it, is C_Q = eQV_zz/h, where V_zz is the largest principal value in size of the electric field gradient at the nucleus, with the atoms at rest and no spin. η is that tensor's asymmetry, from 0 to 1, and near 1 the sign of C_Q means little. Q is 2.85783 for ²H, −25.58 for ¹⁷O, 772 for ¹¹⁵In, 107 for ⁷¹Ga and 122 for ⁶⁷Zn, in mb (Pyykkö, Mol. Phys. 116, 1328, 2018), the last good to 8%. The cores are frozen, so their polarisation is left out. The atoms described are any H, any hydroxyl's O, the nearest metal to any H on metal and, where electrons are trapped, the nearby metal or pair of metals whose spheres gain most s electrons in r²SCAN. Beside an H, those must also match the metals that hold the electrons in our DFT code. If that leaves no O or no metal, the most changed one is added, which is that within 4 Å whose 1s level the defect moves most, up or down. In, Ga and Zn count as bonded to O within 2.65, 2.35 and 2.5 Å, and to H within 2.45, 2.2 and 2.25, and H to O within 1.3. Sites with no such form, which can be most of them, give no value. Two sites that lead to one form count once, and a quantity is over those that have it in all its methods.", "film's_making": "The film is modelled by 6 cubic, periodic and stoichiometric cells of 156 atoms, with no surface and no hydrogen of their own. A learned potential cooled each from a melt, at 10 K/ps from 1,900 to 700 K, at no pressure. 2 more of this film's cells were dropped for beginning to crystallise. r²SCAN relaxed the cells to zero pressure, though a cube keeps a shear stress of about 1 GPa, and aged them: it put a vacancy (neutral, and +2) or a proton at each O, or a hydride beside each metal atom, relaxed, undid that and relaxed again, and kept any form that was over 0.04 eV lower with no O–O or metal–metal bond. A wider search can still find lower ones. A sputtered or ALD film isn't made so, and its structure may differ.", "known_errors": "Against PySCF's r²SCAN with all electrons in 11 small molecules, the gradients at In, Ga and Zn were on average 10 to 12% too small with the usual potentials, and 2 to 4% with semicore ones, which free the next s and p shells. With either they were about 4% too small at O, and 3% too large at H. In four cells of amorphous InGaZnO₄, semicore potentials raised In's by 10%, Ga's by 9% and Zn's by 4%. No value here is corrected for that. In five defects' cells with the usual potentials, a cutoff of 600 eV or four k-points moved an element's in r²SCAN by under 1% on average. No larger cell was tried, and no second code has repeated a film.", "lab_check": "Against seven measured couplings of Zn, Ga and O in crystalline oxides and hydroxides, r²SCAN's median miss was 20%, which misses our bar of 15%, LAK's 20% and HSE06's 18%. r²SCAN's were 20 to 26% too small at three Ga, 43% at the one Zn, and up to 17% too large at three O. With semicore potentials, which we tried afterwards, its median miss was 18%. We found none at In or H, or in a film.", "summary_of": "Quadrupole couplings", "density_g/cm³": 5.7, "cells": 6, "the size of ²H's C_Q at an H on metal at charge +1, in MHz": {"values": 18, "how_many_of_those_are_of_a_form_that": {"leaves a lasting rearrangement of the film": 4}, "mean": {"r²SCAN": 0.052, "LAK": 0.054, "HSE06": 0.054}, "standard_deviation": {"r²SCAN": 0.016, "LAK": 0.017, "HSE06": 0.017}, "least": {"r²SCAN": 0.035, "LAK": 0.036, "HSE06": 0.037}, "most": {"r²SCAN": 0.096, "LAK": 0.099, "HSE06": 0.098}, "mean_by_the_atom's_neighbours,_or_for_a_hydroxyl's_H_by_its_O's": {"GaZn (6 values)": {"r²SCAN": 0.063, "LAK": 0.065, "HSE06": 0.065}, "Zn2 (3 values)": {"r²SCAN": 0.047, "LAK": 0.048, "HSE06": 0.048}, "Zn3 (3 values)": {"r²SCAN": 0.038, "LAK": 0.039, "HSE06": 0.041}}}, "the size of ²H's C_Q at an H on metal at charge −1 (with two electrons trapped on metals), in MHz": {"values": 22, "how_many_of_those_are_of_a_form_that": {"is shallow in r²SCAN, and may ionise in a larger cell": 13, "lies over another that a wider search found at its site": 9, "is of a sort that in HSE06 is almost never as stable as charge +1, except in Ga-rich films with no In": 22, "leaves a lasting rearrangement of the film": 6}, "mean": {"r²SCAN": 0.06, "LAK": 0.062, "HSE06": 0.062}, "standard_deviation": {"r²SCAN": 0.015, "LAK": 0.015, "HSE06": 0.015}, "least": {"r²SCAN": 0.032, "LAK": 0.033, "HSE06": 0.034}, "most": {"r²SCAN": 0.083, "LAK": 0.085, "HSE06": 0.086}, "mean_by_the_atom's_neighbours,_or_for_a_hydroxyl's_H_by_its_O's": {"GaZn (5 values)": {"r²SCAN": 0.065, "LAK": 0.067, "HSE06": 0.067}, "InZn (3 values)": {"r²SCAN": 0.053, "LAK": 0.054, "HSE06": 0.054}, "Zn2 (9 values)": {"r²SCAN": 0.063, "LAK": 0.065, "HSE06": 0.065}, "Zn3 (3 values)": {"r²SCAN": 0.046, "LAK": 0.047, "HSE06": 0.048}}}, "the size of ¹¹⁵In's C_Q at a metal with a share of the trapped electrons at charge −1 (with two electrons trapped on metals), in MHz": {"values": 15, "how_many_of_those_are_of_a_form_that": {"is shallow in r²SCAN, and may ionise in a larger cell": 9, "lies over another that a wider search found at its site": 6, "is of a sort that in HSE06 is almost never as stable as charge +1, except in Ga-rich films with no In": 15, "leaves a lasting rearrangement of the film": 4}, "mean": {"r²SCAN": 252, "LAK": 261, "HSE06": 269}, "standard_deviation": {"r²SCAN": 93, "LAK": 89, "HSE06": 93}, "least": {"r²SCAN": 123, "LAK": 136, "HSE06": 138}, "mean_by_the_atom's_neighbours,_or_for_a_hydroxyl's_H_by_its_O's": {"3 O (5 values)": {"r²SCAN": 253, "LAK": 266, "HSE06": 272}}}, "the size of ¹⁷O's C_Q at the most changed O within 4 Å at charge +1, in MHz": {"values": 18, "how_many_of_those_are_of_a_form_that": {"leaves a lasting rearrangement of the film": 4}, "mean": {"r²SCAN": 2.93, "LAK": 2.76, "HSE06": 3.04}, "standard_deviation": {"r²SCAN": 1.22, "LAK": 1.13, "HSE06": 1.27}, "least": {"r²SCAN": 1.07, "LAK": 1.0, "HSE06": 1.09}, "mean_by_the_atom's_neighbours,_or_for_a_hydroxyl's_H_by_its_O's": {"GaZn3 (4 values)": {"r²SCAN": 2.97, "LAK": 2.83, "HSE06": 3.08}, "In2Zn2 (4 values)": {"r²SCAN": 2.7, "LAK": 2.5, "HSE06": 2.8}, "Zn4 (3 values)": {"r²SCAN": 1.69, "LAK": 1.62, "HSE06": 1.76}}}, "the size of ¹⁷O's C_Q at the most changed O within 4 Å at charge −1 (with two electrons trapped on metals), in MHz": {"values": 22, "how_many_of_those_are_of_a_form_that": {"is shallow in r²SCAN, and may ionise in a larger cell": 13, "lies over another that a wider search found at its site": 9, "is of a sort that in HSE06 is almost never as stable as charge +1, except in Ga-rich films with no In": 22, "leaves a lasting rearrangement of the film": 6}, "mean": {"r²SCAN": 3.19, "LAK": 3.01, "HSE06": 3.31}, "standard_deviation": {"r²SCAN": 1.16, "LAK": 1.04, "HSE06": 1.22}, "least": {"r²SCAN": 1.09, "LAK": 1.06, "HSE06": 1.09}, "most": {"r²SCAN": 5.07, "LAK": 4.73, "HSE06": 5.32}, "mean_by_the_atom's_neighbours,_or_for_a_hydroxyl's_H_by_its_O's": {"InZn3 (4 values)": {"r²SCAN": 2.46, "LAK": 2.36, "HSE06": 2.51}}}, "the size of ⁶⁷Zn's C_Q at a metal with a share of the trapped electrons at charge −1 (with two electrons trapped on metals), in MHz": {"how_many_of_those_are_of_a_form_that": {"is shallow in r²SCAN, and may ionise in a larger cell": 10, "lies over another that a wider search found at its site": 6, "leaves a lasting rearrangement of the film": 5}, "mean": {"r²SCAN": 24.9, "LAK": 25.7, "HSE06": 25.9}, "standard_deviation": {"r²SCAN": 11.4, "LAK": 11.4, "HSE06": 11.4}, "least": {"r²SCAN": 11.5, "LAK": 12.3, "HSE06": 12.7}, "most": {"r²SCAN": 43.6, "LAK": 44.6, "HSE06": 44.8}, "mean_by_the_atom's_neighbours,_or_for_a_hydroxyl's_H_by_its_O's": {"2 O (3 values)": {"r²SCAN": 40.4, "LAK": 41.3, "HSE06": 41.4}, "3 O (9 values)": {"r²SCAN": 20.2, "LAK": 21.1, "HSE06": 21.2}}}, "the size of ⁶⁷Zn's C_Q at the nearest metal to an H on metal at charge +1, in MHz": {"values": 9, "how_many_of_those_are_of_a_form_that": {"leaves a lasting rearrangement of the film": 2}, "mean": {"r²SCAN": 19.9, "LAK": 20.2, "HSE06": 20.4}, "standard_deviation": {"r²SCAN": 8.9, "LAK": 9.0, "HSE06": 8.9}, "least": {"r²SCAN": 5.8, "LAK": 5.9, "HSE06": 6.1}, "most": {"r²SCAN": 35.2, "LAK": 35.9, "HSE06": 35.6}}, "the size of ⁶⁷Zn's C_Q at the nearest metal to an H on metal at charge −1 (with two electrons trapped on metals), in MHz": {"values": 16, "how_many_of_those_are_of_a_form_that": {"is shallow in r²SCAN, and may ionise in a larger cell": 9, "lies over another that a wider search found at its site": 7, "is of a sort that in HSE06 is almost never as stable as charge +1, except in Ga-rich films with no In": 16, "leaves a lasting rearrangement of the film": 4}, "mean": {"r²SCAN": 22.6, "LAK": 23.0, "HSE06": 23.4}, "standard_deviation": {"r²SCAN": 10.5, "LAK": 10.6, "HSE06": 10.6}, "least": {"r²SCAN": 6.7, "LAK": 6.9, "HSE06": 7.0}, "most": {"r²SCAN": 50.2, "LAK": 51.0, "HSE06": 51.1}, "mean_by_the_atom's_neighbours,_or_for_a_hydroxyl's_H_by_its_O's": {"2 O and 1 H (3 values)": {"r²SCAN": 35.9, "LAK": 36.3, "HSE06": 36.5}, "3 O and 1 H (12 values)": {"r²SCAN": 19.8, "LAK": 20.2, "HSE06": 20.6}}}, "the size of ⁷¹Ga's C_Q at a metal with a share of the trapped electrons at charge −1 (with two electrons trapped on metals), in MHz": {"values": 7, "how_many_of_those_are_of_a_form_that": {"is shallow in r²SCAN, and may ionise in a larger cell": 3, "lies over another that a wider search found at its site": 4, "is of a sort that in HSE06 is almost never as stable as charge +1, except in Ga-rich films with no In": 7, "leaves a lasting rearrangement of the film": 1}, "mean": {"r²SCAN": 21.9, "LAK": 23.3, "HSE06": 23.2}, "standard_deviation": {"r²SCAN": 4.6, "LAK": 4.7, "HSE06": 4.7}, "least": {"r²SCAN": 16.9, "LAK": 18.5, "HSE06": 18.1}, "most": {"r²SCAN": 29.6, "LAK": 30.9, "HSE06": 31.0}}, "the size of ⁷¹Ga's C_Q at the nearest metal to an H on metal at charge +1, in MHz": {"values": 8, "how_many_of_those_are_of_a_form_that": {"leaves a lasting rearrangement of the film": 2}, "mean": {"r²SCAN": 15.6, "LAK": 15.7, "HSE06": 16.3}, "standard_deviation": {"r²SCAN": 9.4, "LAK": 9.5, "HSE06": 9.8}, "least": {"r²SCAN": 5.4, "LAK": 5.6, "HSE06": 5.9}, "most": {"r²SCAN": 30.9, "LAK": 31.1, "HSE06": 32.7}}, "the size of ⁷¹Ga's C_Q at the nearest metal to an H on metal at charge −1 (with two electrons trapped on metals), in MHz": {"values": 5, "how_many_of_those_are_of_a_form_that": {"is shallow in r²SCAN, and may ionise in a larger cell": 4, "lies over another that a wider search found at its site": 2, "is of a sort that in HSE06 is almost never as stable as charge +1, except in Ga-rich films with no In": 5, "leaves a lasting rearrangement of the film": 2}, "standard_deviation": {"r²SCAN": 6.2, "LAK": 6.2, "HSE06": 6.2}, "least": {"r²SCAN": 7.1, "LAK": 7.0, "HSE06": 7.5}, "most": {"r²SCAN": 24.1, "LAK": 24.1, "HSE06": 24.7}}}